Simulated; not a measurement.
{"film": "amorphous Ga–Zn oxide (Ga:Zn = 2:1)", "defect": "one added H", "method": "Plane-wave PAW DFT in VASP 6.6.1, with the potentials In_d, Ga_d_GW, Zn, O and H, at 450 eV, in a periodic amorphous cell of about 72 metal atoms, made self-consistent at the one k-point (¼, ¼, ¼). Each run begins with a rough one in PBEsol, which in a charged cell gives a BRMIX warning, as it starts from neutral atoms. Every run is a single point at a structure that r²SCAN relaxed in our DFT code, in a cell that a learned potential had quenched. A defect's structure is a minimum from a search about one site. It needn't be the lowest there, nor its charge the stable one. The cell has one defect for about 100 O, and a uniform background cancels any charge. Its O are matched to the perfect film's by the least movement, which also names any vacant site, and a distance from the defect is from the nearest of that site and its H. r²SCAN and LAK are meta-GGAs, and HSE06 is a screened hybrid. A quadrupole coupling, as NMR sees it, is C_Q = eQV_zz/h, where V_zz is the largest principal value in size of the electric field gradient at the nucleus, with the atoms at rest and no spin. η is that tensor's asymmetry, from 0 to 1, and near 1 the sign of C_Q means little. Q is 2.85783 for ²H, −25.58 for ¹⁷O, 772 for ¹¹⁵In, 107 for ⁷¹Ga and 122 for ⁶⁷Zn, in mb (Pyykkö, Mol. Phys. 116, 1328, 2018), the last good to 8%. The cores are frozen, so their polarisation is left out. The atoms described are any H, any hydroxyl's O, the nearest metal to any H on metal and, where electrons are trapped, the nearby metal or pair of metals whose spheres gain most s electrons in r²SCAN. Beside an H, those must also match the metals that hold the electrons in our DFT code. If that leaves no O or no metal, the most changed one is added, which is that within 4 Å whose 1s level the defect moves most, up or down. In, Ga and Zn count as bonded to O within 2.65, 2.35 and 2.5 Å, and to H within 2.45, 2.2 and 2.25, and H to O within 1.3.", "film's_making": "The film is modelled by 8 cubic, periodic and stoichiometric cells of 168 atoms, with no surface and no hydrogen of their own. A learned potential cooled each from a melt, at 10 K/ps from 1,900 to 700 K, at no pressure. r²SCAN relaxed the cells to zero pressure, though a cube keeps a shear stress of about 1 GPa, and aged them: it put a vacancy (neutral, and +2) or a proton at each O, or a hydride beside each metal atom, relaxed, undid that and relaxed again, and kept any form that was over 0.04 eV lower with no O–O or metal–metal bond. A wider search can still find lower ones. A sputtered or ALD film isn't made so, and its structure may differ.", "known_errors": "Against PySCF's r²SCAN with all electrons in 11 small molecules, the gradients at In, Ga and Zn were on average 10 to 12% too small with the usual potentials, and 2 to 4% with semicore ones, which free the next s and p shells. With either they were about 4% too small at O, and 3% too large at H. In four cells of amorphous InGaZnO₄, semicore potentials raised In's by 10%, Ga's by 9% and Zn's by 4%. No value here is corrected for that. In five defects' cells with the usual potentials, a cutoff of 600 eV or four k-points moved an element's in r²SCAN by under 1% on average. No larger cell was tried, and no second code has repeated a film.", "lab_check": "Against seven measured couplings of Zn, Ga and O in crystalline oxides and hydroxides, r²SCAN's median miss was 20%, which misses our bar of 15%, LAK's 20% and HSE06's 18%. r²SCAN's were 20 to 26% too small at three Ga, 43% at the one Zn, and up to 17% too large at three O. With semicore potentials, which we tried afterwards, its median miss was 18%. We found none at In or H, or in a film.", "series": "Quadrupole couplings: added H atoms in amorphous Ga–Zn oxide (Ga:Zn = 2:1)", "cell": {"name": "cell 4, site 103", "atoms_with_no_defect": "Ga48 Zn24 O96", "side_Å": 12.8, "film's_density_g/cm³": 5.08}, "charge": "−1", "hydrogen_is": "a hydroxyl", "atoms_within_4_Å_of_the_defect_or_described_below,_by_their_numbers_in_this_cell,_xyz_in_Å": "H 168: 0.00 0.00 0.00; O 135: -0.09 -0.17 0.98; O 157: -0.02 0.35 -1.62; Ga 35: 0.14 1.41 1.93; Ga 11: -1.75 -1.10 1.29; O 97: 0.50 2.46 0.29; O 101: -2.58 0.22 0.03; Ga 38: 0.62 2.12 -1.54; Zn 53: -2.06 0.12 -1.88; O 103: -1.50 -2.54 0.12; Ga 28: 0.65 -0.79 -2.90; O 154: 2.26 -0.48 2.23; O 108: -1.64 2.18 1.99; O 153: -0.56 -1.98 2.72; O 102: 3.21 -1.06 -0.53; Ga 41: -2.62 2.20 0.20; Ga 17: 1.33 -2.07 2.46; O 164: 1.58 -3.13 0.99; O 119: 1.26 -2.48 -2.46; Zn 70: 2.40 -2.85 -0.78; O 151: 1.62 2.13 2.74; Ga 34: 3.72 -0.30 1.10; O 155: -0.51 0.78 3.78; O 110: 2.35 2.33 -2.10; Zn 49: -0.10 -3.90 0.45; O 94: -2.92 -0.42 2.70; Zn 52: -2.31 2.88 -2.24", "about_this_form": ["Its H is bonded as at charge +1, and metals nearby trap the two further electrons. Except in Ga-rich films with no In, such forms nearly always lie over their site's form at +1 in HSE06, even with the Fermi level at the conduction edge.", "The film doesn't go back once this defect is undone, so its changes include a lasting rearrangement."], "nuclei": [{"nucleus": "²H of atom 168", "is": "a hydroxyl's H", "neighbours_(and_how_many_O_each_metal_has)": "nearest O at 0.994 and 1.66 Å; its O has Ga at 1.86 Å (5 O), Ga at 1.93 Å (5 O)", "C_Q_MHz": {"r²SCAN": 0.203, "LAK": 0.201, "HSE06": 0.203}, "η": {"r²SCAN": 0.1, "LAK": 0.11, "HSE06": 0.1}}, {"nucleus": "¹⁷O of atom 135", "is": "a hydroxyl's O", "neighbours_(and_how_many_O_each_metal_has)": "Ga at 1.86 Å (5 O), Ga at 1.93 Å (5 O); H at 0.994 Å", "from_the_defect_Å": 0.99, "in_the_perfect_film": "Ga at 1.83 Å (5 O), Ga at 1.85 Å (4 O), Zn at 1.99 Å (4 O)", "moved_from_there_Å": 0.84, "in_the_perfect_film_in_r²SCAN": {"C_Q_MHz": 5.58, "η": 0.84}, "C_Q_MHz": {"r²SCAN": 5.97, "LAK": 5.88, "HSE06": 6.08}, "η": {"r²SCAN": 0.74, "LAK": 0.83, "HSE06": 0.73}}, {"nucleus": "⁷¹Ga of atom 41", "is": "a metal with a share of the trapped electrons", "neighbours": "O at 1.86, 1.99 and 2.04 Å; nearest metal Zn at 2.56 Å", "from_the_defect_Å": 3.43, "in_the_perfect_film": "O at 1.81, 1.84, 2.01, 2.05 and 2.08 Å; nearest metal Ga at 2.87 Å", "moved_from_there_Å": 0.93, "s_electrons_gained_in_r²SCAN": 0.16, "in_the_perfect_film_in_r²SCAN": {"C_Q_MHz": -19.4, "η": 0.77}, "C_Q_MHz": {"r²SCAN": -30.9, "LAK": -32.3, "HSE06": -32.3}, "η": {"r²SCAN": 0.58, "LAK": 0.56, "HSE06": 0.56}}, {"nucleus": "⁶⁷Zn of atom 52", "is": "a metal with a share of the trapped electrons", "neighbours": "O at 1.99, 2.00 and 2.06 Å; nearest metal Ga at 2.56 Å", "from_the_defect_Å": 4.32, "in_the_perfect_film": "O at 1.93, 1.93, 1.96 and 2.05 Å; nearest metal Zn at 3.01 Å", "moved_from_there_Å": 0.53, "s_electrons_gained_in_r²SCAN": 0.06, "in_the_perfect_film_in_r²SCAN": {"C_Q_MHz": 17.1, "η": 0.27}, "C_Q_MHz": {"r²SCAN": -12.3, "LAK": -13.4, "HSE06": -13.4}, "η": {"r²SCAN": 0.96, "LAK": 0.91, "HSE06": 0.92}}], "other_atoms_within_4_Å": {"columns": "the atom (and its neighbours), its distance from the defect in Å, C_Q in MHz in the perfect film in r²SCAN, the same here in r²SCAN, LAK and HSE06, and η here in r²SCAN", "rows": ["O 157 (Ga2Zn) 1.66 5.45 3.83 3.61 3.97 0.91", "Ga 35 (5 O) 2.39 -24.5 -19.9 -20.1 -20.4 0.38", "Ga 11 (5 O, was 4 O) 2.43 13.5 -11.4 -11.6 -11.9 0.73", "O 97 (Ga3) 2.53 6.18 5.75 5.40 5.97 0.50", "O 101 (Ga2Zn2, was GaZn2) 2.59 5.20 -2.95 -2.88 -3.00 0.64", "Ga 38 (4 O) 2.69 11.2 9.2 9.3 9.7 0.75", "Zn 53 (4 O) 2.79 8.8 30.8 31.2 30.8 0.71", "O 103 (Ga2Zn) 2.96 6.11 5.71 5.32 5.92 0.40", "Ga 28 (4 O) 3.07 11.6 -7.2 -7.2 -7.5 0.34", "O 154 (Ga3) 3.21 3.95 5.62 5.33 5.78 0.34", "O 108 (Ga3Zn) 3.37 1.99 2.06 2.03 2.09 0.31", "O 153 (Ga3) 3.41 5.93 6.02 5.73 6.17 0.42", "O 102 (Ga2Zn) 3.42 4.45 4.25 3.91 4.45 0.23", "Ga 17 (4 O) 3.48 -15.9 12.0 12.0 12.4 0.88", "O 164 (GaZn2) 3.64 4.06 -4.45 -4.16 -4.63 0.97", "O 119 (Ga2Zn) 3.71 5.17 5.39 5.09 5.55 0.34", "Zn 70 (4 O, was 3 O) 3.80 43.5 19.7 20.3 20.1 0.35", "O 151 (Ga2Zn) 3.83 5.12 4.69 4.40 4.86 0.82", "Ga 34 (4 O, was 5 O) 3.90 -9.5 10.8 10.9 11.1 0.98", "O 155 (Ga3) 3.90 5.60 5.42 5.10 5.60 0.13", "O 110 (Ga2Zn) 3.92 5.22 5.23 4.89 5.42 0.64", "Zn 49 (4 O) 3.92 -10.4 -11.6 -11.5 -11.9 0.64", "O 94 (Ga3) 4.00 5.86 5.85 5.54 6.02 0.37"]}, "run_times": ["r²SCAN ground state, with core levels and field gradients, in VASP, 2 runs (168 to 169 atoms): 353 to 762 s each on 16 vCPUs (AMD EPYC, Intel Xeon).", "LAK ground state, with core levels and field gradients, in VASP (169 atoms): 613 s on 16 vCPUs (AMD EPYC).", "HSE06 ground state, with core levels and field gradients, in VASP (169 atoms): 3,361 s on 16 vCPUs (AMD EPYC)."]}